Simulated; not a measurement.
{"formula": "KMnOsO6", "space_group": "P312", "property": "band gap", "method": {"name": "HSE06, without phonons or spin–orbit coupling", "program": "dft", "known_error": "In our tests on 44 magnetic insulators of 3d metals, HSE06 missed the measured gap, mostly an edge of absorption, by 0.7 eV on average, and was usually too wide."}, "notes": ["Whether the gap is direct is judged in the zone of the magnetic cell, which is 4 times as large as the crystal's primitive cell and folds its bands.", "Spin–orbit coupling, which is left out, may change this gap.", "The remaining notes are on the crystal's structure and ground state.", "The magnetic orders were compared without spin–orbit coupling, which is strong on Os, and can change which is lowest.", "r²SCAN can choose the wrong magnetic order, or give one to a crystal that really has none."], "caution": "Some of these results are doubtful; see the notes after them.", "structure": {"cell": {"a": 5.065, "c": 5.887}, "sites": [["K", "1a", 0, 0, 0], ["Mn", "1d", "1/3", "2/3", 0.5], ["Os", "1f", "2/3", "1/3", 0.5], ["O", "6l", 0.3954, 0, 0.6794]], "relaxed_in": "r²SCAN", "starting_structure": "a calculated one from the Alexandria database"}, "values": {"band_gap_eV": 1.72, "gap_type": "indirect", "least_direct_gap_eV": 1.78, "band_gap_with_spin_orbit_eV": null}, "ground_state": {"method": "r²SCAN", "program": "dft", "energy_above_hull_meV_per_atom": 70, "band_gap_eV": 0.6, "band_gap_with_spin_orbit_eV": 0.48, "magnetic_order": "antiferromagnetic"}, "notes_on_the_results": {"notes": ["HSE06 can hold up moments and open a false gap in a compound of a 4d or 5d metal that is really a metal, as many ruthenates and molybdates are.", "HSE06 with spin–orbit coupling isn't set up here for magnets. The change that the coupling makes in r²SCAN would leave a gap of 1.60 eV, but what it does to this partly filled shell there needn't hold in HSE06.", "The remaining notes are on the crystal's structure and ground state.", "In its magnetic order, a distortion shifts atoms by up to 0.06 Å, which is averaged out in the structure that is given.", "The ground state's band edges weren't searched for again with spin–orbit coupling, so its gap with that may be too wide."]}, "run_times": {"this_property": ["HSE06 single point with band energies (36 atoms, 16 k-points, bands at 5 k-points, spin-polarised): 6.1 min on 16 vCPUs (Intel Xeon)."]}}